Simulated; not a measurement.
{"formula": "C16H24CoN6O12", "space_group": "P-1", "property": "effective masses", "method": {"name": "r²SCAN+rVV10 without spin–orbit coupling or phonons, as the bare bands' conductivity masses, averaged over each edge's carriers at 300 K", "program": "The DFT code and BoltzTraP2 26.3.1"}, "notes": ["A carrier's mass is the harmonic mean over directions.", "The distance to the next band is the least at one k-point, among the states within 0.1 eV of the edge.", "A density-of-states mass is that of one band with both spins which would hold as many carriers.", "The moments are held in their order, which a real crystal may have lost at 300 K. Another order, even of nearly the same energy, can halve or double a heavy mass.", "Values are capped at 50 mₑ. A heavier mass is only rough, and the interpolation's noise can make it far too light.", "Coordinates of k are in the reciprocal axes of the conventional cell.", "The remaining notes are on the crystal's structure and ground state.", "Without a U, the gap in r²SCAN+rVV10 of a compound with moments on an open d shell can be several times too narrow.", "r²SCAN+rVV10 can choose the wrong magnetic order, or give one to a crystal that really has none."], "caution": "Some of these results are doubtful; see the notes after them.", "structure": {"cell": {"a": 6.742, "b": 8.709, "c": 9.162, "alpha": 86.03, "beta": 76.21, "gamma": 90.68}, "sites": [["N", "2i", 0.1722, 0.0039, 0.1589], ["N", "2i", 0.3233, 0.4585, 0.2161], ["N", "2i", 0.3673, 1, 0.3197], ["H", "2i", 0.019, 0.5228, 0.2692], ["H", "2i", 0.0997, 0.7479, 0.5442], ["H", "2i", 0.103, 0.4408, 0.0921], ["H", "2i", 0.1769, 0.6327, 0.1153], ["H", "2i", 0.2079, 0.1946, 0.7794], ["H", "2i", 0.2449, 0.2497, 0.9349], ["H", "2i", 0.2535, 0.504, 0.4435], ["H", "2i", 0.4032, 0.6499, 0.3194], ["H", "2i", 0.4434, 0.874, 0.1203], ["H", "2i", 0.4169, 0.6661, 0.8218], ["H", "2i", 0.4844, 0.9687, 0.3689], ["H", "2i", 0.484, 0.5261, 0.6384], ["Co", "1a", 0, 0, 0], ["C", "2i", 0.0877, 0.0928, 0.2735], ["C", "2i", 0.1062, 0.8367, 0.7315], ["C", "2i", 0.1449, 0.5166, 0.1702], ["C", "2i", 0.183, 0.1688, 0.5175], ["C", "2i", 0.2088, 0.0916, 0.3761], ["C", "2i", 0.3409, 0.9494, 0.1895], ["C", "2i", 0.3771, 0.5255, 0.3424], ["C", "2i", 0.4494, 0.3632, 0.1343], ["O", "2i", 0.03, 0.254, 0.5515], ["O", "2i", 0.1477, 0.1981, 0.8882], ["O", "2i", 0.181, 0.8595, 0.8398], ["O", "2i", 0.195, 0.7543, 0.6232], ["O", "2i", 0.3104, 0.1458, 0.5958], ["O", "2i", 0.4242, 0.3074, 0.0188]], "relaxed_in": "r²SCAN+rVV10", "starting_structure": "a measured one from the Crystallography Open Database"}, "values": {"electron_mass_mₑ": 25, "electron_masses_by_direction_mₑ": {"at 7° from a": 10, "at 9° from the normal to the ab plane": 50, "normal to the ac plane": "over 50"}, "electron_density_of_states_mass_mₑ": 15, "effective_density_of_conduction_states_at_300_K_per_cm3": 1.4e+21, "conduction_bottom_at": "Γ", "distance_to_the_next_conduction_band_of_its_spin_eV": 0.0, "distance_to_the_conduction_bottom_of_the_other_spin_eV": 0.0, "hole_mass_mₑ": "over 50", "hole_masses_by_direction_mₑ": {"along c": 49, "at 2° from the normal to the bc plane": "over 50", "normal to the ac plane": "over 50"}, "hole_density_of_states_mass_mₑ": 13, "effective_density_of_valence_states_at_300_K_per_cm3": 1.1e+21, "valence_top_at": "zone-boundary point k = (0.5, 0, 0.5)", "distance_to_the_next_valence_band_of_its_spin_eV": 0.06, "distance_to_the_valence_top_of_the_other_spin_eV": 0.37}, "ground_state": {"method": "r²SCAN+rVV10", "program": "dft", "energy_above_hull_meV_per_atom": 147, "magnetic_order": "ferromagnetic", "kind_of_order_is_decided_in_this_method": false}, "notes_on_the_results": {"notes": ["The conduction band comes within 0.02 eV of its bottom at the zone-boundary point k = (0.5, 0, 0.5) too.", "Electrons, whose edge lies at Γ: 10.5 mₑ at 7° from a, 49.6 at 9° from the normal to the ab plane and 370 normal to the ac plane, with a harmonic mean of 25.5. Their band comes within 0.02 eV of that edge at the zone-boundary point k = (0.5, 0, 0.5), where the gap counts as direct. Their density-of-states mass, that of one band with both spins which would hold as many carriers as all their valleys do, is 14.9 mₑ. At the edge's own wavevector, the next band of its spin lies 0.30 eV higher. Among the states within 0.1 eV of the edge, that vertical distance falls to zero. The other spin's edge lies at about the same level.", "Holes, whose edge lies at the zone-boundary point k = (0.5, 0, 0.5): 48.9 mₑ along c, 440 at 2° from the normal to the bc plane and 2300 normal to the ac plane, with a harmonic mean of 130. Their density-of-states mass, that of one band with both spins which would hold as many carriers as all their valleys do, is 12.8 mₑ. At the edge's own wavevector, the next band of its spin lies 0.10 eV lower. Among the states within 0.1 eV of the edge, that vertical distance falls to about 0.06 eV. The other spin's edge lies about 0.37 eV lower.", "HSE06 puts the valence top at zone-boundary point k = (0, 0, 0.5), so the holes' masses may differ from these.", "The gap of these bands, 2.01 eV, is well under HSE06's, 3.82, but HSE06 can overstate the gaps of such compounds, so either may be the nearer.", "The remaining notes are on the crystal's structure and ground state.", "Its volume ends 9% smaller than in the measured structure from which it began. The calculation leaves out thermal and zero-point expansion.", "The magnetic order is undecided, since the lowest states are too close to rank with confidence."], "on_the_method": {"known_error": "We have no test on magnets or on crystals of molecules or on bands as narrow as its electrons' and holes', whose masses depend strongly on the functional, and whose real carriers often hop as small polarons."}}, "run_times": {"this_property": ["r²SCAN+rVV10 single point with band energies, 5 runs (59 atoms, 90 k-points, spin-polarised): from 65 s (bands at 14 k-points) to 2.6 min (bands at 320 k-points) on 16 vCPUs, summing to 8.9 min.", "BoltzTraP2, band interpolation and Boltzmann transport (59 atoms, 8 bands, 320 irreducible k-points): 5 s on 4 vCPUs (AMD EPYC).", "Together these used 2.4 vCPU-hours."]}}